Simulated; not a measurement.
{"formula": "Au2InTe4", "space_group": "I4_1/amd", "property": "plasma frequency and Fermi velocity", "method": {"name": "r²SCAN+rVV10", "program": "The DFT code and BoltzTraP2 26.3.1", "known_error": "In our tests on 28 metals, its plasma frequencies missed the measured ones by 13% in the median and were mostly too high, most of all in the magnets Fe and FeSn, at 1.7 and 2.6 times the measured."}, "notes": ["BoltzTraP2 interpolated the bands from 66 irreducible k-points. The sums over the Fermi surface are at 300 K, without spin–orbit coupling. The plasma frequency is Drude's, unscreened. All electrons are taken to have one mean free path λ, which isn't calculated. Correlations that make electrons heavier are left out."], "values": {"plasma_frequency_eV": 3.14, "rms_fermi_velocity_1e5_m_per_s": 5.92, "resistivity_times_mean_free_path_1e-16_ohm_m2": 30.1, "lowest_plasma_frequency_eV": 1.28, "highest_plasma_frequency_eV": 3.73, "resistivity_times_mean_free_path_along_best_axis_1e-16_ohm_m2": 21.0, "resistivity_times_mean_free_path_along_worst_axis_1e-16_ohm_m2": 224}, "structure": {"origin_choice": 2, "cell": {"a": 7.673, "c": 14.734}, "sites": [["Au", "8c", 0, 0, 0], ["In", "4b", 0, 0.25, 0.375], ["Te", "16h", 0, 0.0037, 0.7674]], "relaxed_in": "r²SCAN+rVV10", "starting_structure": "a calculated one from the Alexandria database"}, "ground_state": {"method": "r²SCAN+rVV10", "program": "dft", "energy_above_hull_meV_per_atom": 99, "magnetic_order": "none"}, "notes_on_the_results": {"notes": ["The plasma frequency is 3.73 eV in the ab plane and 1.28 along c, with a root mean square of 3.14. On their own k-mesh, these sums have 0.33 states per eV and atom at the Fermi level.", "The resistivity times λ is 21.0 × 10⁻¹⁶ Ω m² in the ab plane and 224 along c, with a harmonic mean of 30.1."]}, "run_times": {"this_property": ["r²SCAN+rVV10 single point with band energies, 3 runs (14 atoms, 5×5×5 k-mesh): from 17 s (bands at 27 k-points) to 64 s (bands at 320 k-points) on 16 vCPUs (Intel Xeon), summing to 1.7 min.", "BoltzTraP2, band interpolation and Boltzmann transport, 2 runs (14 atoms, 4 bands): 3 s (27 irreducible k-points) and 3 s (66 irreducible k-points) on 4 vCPUs (AMD EPYC).", "Together these used 28 vCPU-minutes."]}}